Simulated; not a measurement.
{"formula": "NbAgAu", "space_group": "P4/nmm", "property": "electric field gradients and quadrupole couplings", "method": {"name": "r²SCAN", "program": "dft", "known_error": "These runs use's own PAW data, which differ from the ground state's."}, "notes": ["The gradients are for atoms at rest. Vzz is the tensor's principal value of largest size. A coupling is the size of eQVzz/h, for the isotope's tabulated quadrupole moment Q (Stone, IAEA, INDC(NDS)-0833, 2021).", "Spin–orbit coupling is left out, which can move the gradients at and beside Au. In our tests it moved some heavy elements' by next to nothing, and Bi's in Bi₂Se₃ by over half."], "caution": "Some of these results are doubtful; see the notes after them.", "structure": {"origin_choice": 2, "cell": {"a": 2.853, "c": 12.903}, "sites": [["Nb", "2c", 0.25, 0.25, 0.0879], ["Ag", "2c", 0.25, 0.25, 0.4182], ["Au", "2c", 0.25, 0.25, 0.749]], "relaxed_in": "r²SCAN", "starting_structure": "a calculated one from the Alexandria database"}, "values": {"sites": {"Nb": {"Vzz_1e21_V_per_m2": -1.76, "asymmetry": 0.0, "isotope": "93Nb", "quadrupole_coupling_size_MHz": 13.6, "highest_NQR_line_MHz": 2.27}, "Ag": {"Vzz_1e21_V_per_m2": 0.96, "asymmetry": 0.0}, "Au": {"Vzz_1e21_V_per_m2": -6.39, "asymmetry": 0.0, "Vzz_axis": "along c", "isotope": "197Au", "quadrupole_coupling_size_MHz": 84.5, "highest_NQR_line_MHz": 42.3}}}, "ground_state": {"method": "r²SCAN", "program": "dft", "energy_above_hull_meV_per_atom": 22, "magnetic_order": "none"}, "notes_on_the_results": {"notes": ["By Löwdin's projections in the DFT code, Au's d orbitals hold 9.65 electrons, and dxy + dx²−y² − (dxz + dyz)/2 − dz² is +0.01, with z along the axis of Vzz. These counts move charge from anions to cations, so they compare only between sites with like neighbours, and to about 0.03 electron. A positive imbalance makes Vzz more positive, but uneven p orbitals, which aren't counted, often outweigh it.", "The gradient at Au is less sure than the known error says. Those of linear gold(I) were 11 to 38% too small, and those of square-planar gold(III) up to 1.9 mm/s off, most of all where the measured one is near zero.", "At Nb and Ag, a coarser mesh of k-points may change the gradient by up to a quarter, or by 0.04 × 10²¹ V/m² where it is small.", "The remaining notes are on the crystal's structure and ground state.", "The crystal's relaxation began in space group Cmme with 6 atoms in the primitive cell, and ended within 0.03 Å of the higher symmetry of space group P4/nmm."]}, "run_times": {"this_property": ["r²SCAN single point with electric field gradients (6 atoms, 4,000 k-points): 97 s on 4 vCPUs (Intel Xeon).", "r²SCAN single point with electric field gradients on a coarser k-mesh as a check (6 atoms, 1,734 k-points): 23 s on 4 vCPUs (Intel Xeon).", "r²SCAN single point (6 atoms, 864 k-points): 16 s on 4 vCPUs (AMD EPYC).", "Together these used 9.1 vCPU-minutes."]}}